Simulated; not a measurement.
{"material": "amorphous Hf₀.₆Mg₀.₄O₁.₆ on monolayer MoTe₂", "family": "amorphous insulators on monolayer channels", "design": {"channel": "MoTe2", "host": "Hf", "guest": "Mg", "share": 0.4, "nitrogen": 0}, "what": "band alignment of amorphous Hf₀.₆Mg₀.₄O₁.₆ and monolayer MoTe₂, as the mean of 16 stacks", "method": "A stack is periodic, with one perfect trigonal prismatic sheet of 12 formula units between the two faces of a film of the insulator. The film was melted and quenched alone by the learned potential PET-MAD, with every mass set to 25 u, and four hydrogens on each face, which extra anions balance (two H₂O in an oxide). Restraints kept it within 21 Å, the anions apart, and each hydrogen on an anion near its face. That potential, with D3's dispersion, laid the sheet on the film and set the stack's height. Then r²SCAN+rVV10 relaxed its atoms for up to about eight steps at Γ, and r²SCAN at one other k-point lined up the sheet and the film's middle by the potentials at their atoms. The insulator's edges are medians over 6 cells of the glass alone, which PET-MAD quenched and r²SCAN relaxed. They are from PBE0 with 1/ε∞ of exact exchange, in one snapshot of PET-MAD's zero-point and 300 K vibrations. The sheet is cut from the 2H crystal, as r²SCAN+rVV10 relaxes that. Its edges are the free sheet's in HSE06, each moved as spin–orbit coupling moves r²SCAN's. The code is our DFT code, but for the crystal, the spin–orbit shifts and the glass's ε∞, which are VASP's. The optical permittivity is from r²SCAN in VASP.", "check_against_measurements": {"summary": "This method failed its check, against 20 barriers for holes by photoemission on MoS₂ and WS₂ of one or more layers. A change of insulator was 1.31 eV off (root mean square), where 0.5 was allowed and predicting no change gives 1.28. The values were 1.0 eV off, and the worst, one each of TiO₂ and ZnO, 2.5 eV. Three changes of channel on silica were 0.95 eV off, against 0.57. Six conduction edges by internal photoemission were from 0.4 eV too low to 1.4 eV too high. These figures are from before hydrogen was tethered to the anions in the melt. The channel's gap, which the barrier for electrons subtracts, is unchecked, as are the density, the permittivity and the bonds.", "properties": {}}, "caveats": ["The barriers rest on the dipoles of the film's faces, which the potential and the assumed amount of hydrogen set, and the standard errors leave that out. The potential feels no long-range field, and nothing keeps a film unpolarised. So a stack's barriers are for the film's middle, between faces whose own can differ by 2 eV. An insulator that is grown on a sheet may meet it quite differently, and its screening of the sheet's gap isn't included.", "A stack has a gap if r²SCAN gives it over 0.3 eV at its one k-point. The others are averaged in, and the mean is unsound if they are the majority.", "By our own rule, a cell is partly crystallised if its cations' strongest Bragg peak is over half a perfect crystal's. Glassy ones have 0.15 to 0.4 of it, and some lie between.", "The hybrid's gaps of these glasses can miss those of real films by about 2 eV either way. Silica's is 9.9 eV against a measured 8.9 (Afanas'ev and Stesmans, 2000).", "The quick quench leaves defects in some films, such as molecules of water, or silicon with under four anions."], "percent_of_stacks_with_a_gap": 100.0, "channel_gap_ev": 1.373, "values": {"electron_barrier_ev": 2.439, "hole_barrier_ev": 2.426, "insulator_gap_ev": 6.238, "density_g_cm3": 7.271, "optical_permittivity": 3.674}, "standard_errors_of_sampling": {"electron_barrier_ev": 0.097, "hole_barrier_ev": 0.086, "insulator_gap_ev": 0.046, "density_g_cm3": 0.104, "optical_permittivity": 0.044}, "standard_deviation_between_stacks_ev": 0.261, "with_the_glass_edges_from": {"r2scan": {"electron_barrier_ev": 1.881, "hole_barrier_ev": 1.389}, "hse06": {"electron_barrier_ev": 2.185, "hole_barrier_ev": 2.109}, "dielectric_dependent_pbe0_at_rest": {"electron_barrier_ev": 2.597, "hole_barrier_ev": 2.648}}, "partly_crystallised_but_counted_with_the_rest": {"stacks": "0 of 16", "cells_of_the_glass": "0 of 6"}, "estimate_for_four_sheets": {"how": "No such stack was calculated. Four free sheets' edges are placed by the potentials at their outermost sheet's atoms, in the monolayer's line-up. They are from a 6×6 k-mesh, which can widen the gap by about 0.1 eV.", "electron_barrier_ev": 2.459, "hole_barrier_ev": 2.419, "channel_gap_ev": 1.36}, "definitions": "The barrier for holes is the channel's valence edge less the insulator's, and that for electrons is the insulator's conduction edge less the channel's. By our own rule, the glass's valence edge passes over one filled level for every 20 anions, which in oxides usually puts it 0.2 to 0.7 eV under the highest, and with nitrogen can put it further. Its conduction edge passes over up to as many empty levels that are spread over fewer than ten atoms.", "run_times": ["r²SCAN and HSE06 on the channel in our DFT code, 2 runs (3 to 12 atoms): 17 to 235 s each on 16 vCPUs (AMD EPYC, Intel Xeon).", "melt, quench and vibrations of the glass with PET-MAD, 6 runs (104 atoms): 1,534 to 2,556 s each on 4 vCPUs (AMD EPYC).", "r²SCAN relaxation of the glass in our DFT code, 6 runs (104 atoms): 89 to 651 s each on 16 vCPUs (AMD EPYC, Intel Xeon).", "levels of the glass in our DFT code, once with HSE06 and twice with dielectric-dependent PBE0, 6 runs (104 atoms): 507 to 1,567 s each on 16 vCPUs (AMD EPYC, Intel Xeon).", "melt and quench of the film with PET-MAD, 16 runs (160 atoms): 1,097 to 3,594 s each on 4 vCPUs (AMD EPYC, Intel Xeon).", "relaxation of the sheet on the film with PET-MAD and D3, 16 runs (196 atoms): 483 to 743 s each on 4 vCPUs (AMD EPYC).", "r²SCAN+rVV10 relaxation of the stack in our DFT code, 16 runs (196 atoms): 129 to 332 s each on 16 vCPUs (AMD EPYC, Intel Xeon)."]}